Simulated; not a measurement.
{"formula": "YPt3As", "space_group": "I4mm", "property": "band gap", "method": {"name": "HSE06, without phonons or spin–orbit coupling, but for the values that name the coupling", "program": "dft", "known_error": "In our tests HSE06 closed several narrow gaps, of up to 0.3 eV, and an optical one of 0.75 eV. A zero can also be false where the real crystal has a lower symmetry."}, "values": {"band_gap_eV": 0.0, "band_gap_with_spin_orbit_eV": 0.0}, "structure": {"cell": {"a": 4.028, "c": 11.259}, "sites": [["Y", "2a", 0, 0, 0], ["Pt", "2a", 0, 0, 0.4208], ["Pt", "4b", 0, 0.5, 0.2532], ["As", "2a", 0, 0, 0.6281]], "relaxed_in": "r²SCAN", "starting_structure": "a guess, made by putting other elements into a known structure and scaling its cell"}, "ground_state": {"method": "r²SCAN", "program": "dft", "energy_above_hull_meV_per_atom": 68, "band_gap_eV": 0.0, "band_gap_with_spin_orbit_eV": 0.0, "magnetic_order": "none"}, "notes_on_the_results": {"notes": ["When HSE06 is made self-consistent with spin–orbit coupling, there is still no gap."]}, "run_times": {"this_property": ["HSE06 single point with band energies (5 atoms, 147 k-points, bands at 7 k-points): 12 s on 16 vCPUs (AMD EPYC).", "r²SCAN+SOC single point with band energies (5 atoms, 256 k-points, with a search for the band edges over many further k-points): 16 s on 16 vCPUs (AMD EPYC).", "HSE06+SOC single point with band energies (5 atoms, 147 k-points, bands at 3 k-points): 70 s on 16 vCPUs (AMD EPYC).", "Together these used 26 vCPU-minutes."]}}